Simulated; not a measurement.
{"formula": "VMnPd4", "space_group": "Pmmm", "property": "magnetic moments under pressure", "method": {"name": "r²SCAN, from cells of slightly less and more volume with the shape and atoms relaxed, at 0 K", "program": "dft", "known_error": "In our tests of r²SCAN on three strongly magnetic metals, the net moment's fall with pressure was within 12% of the measured one in two of them, but three times too small in YFe₂, and in 29 crystals whose d ln m/d ln V was 1 or more, another meta-GGA found no magnetic order in half, and typically differed by a factor of two in the rest."}, "notes": ["r²SCAN can give V, Cr or Mn moments that are too large, or that the real metal lacks, and may then make it far too soft. In one test, on ten metals in which a third or more of the atoms were of those elements and had at least 1 μB, three bulk moduli were 24 to 43% below the measured ones, and the rest within 18%.", "The remaining notes are on the crystal's structure and ground state.", "r²SCAN can give a metal moments that are too large, or that the real one lacks, and can choose the wrong order."], "caution": "The crystal's structure or ground state is in some doubt; see the notes after the results.", "structure": {"cell": {"a": 2.78, "b": 3.794, "c": 8.331}, "sites": [["V", "1a", 0, 0, 0], ["Mn", "1h", 0.5, 0.5, 0.5], ["Pd", "2q", 0, 0, 0.335], ["Pd", "2t", 0.5, 0.5, 0.161]], "relaxed_in": "r²SCAN", "starting_structure": "a calculated one from the Alexandria database"}, "values": {"log_moment_slope_with_log_volume": 0.94, "hydrostatic_bulk_modulus_GPa": 161}, "ground_state": {"method": "r²SCAN", "program": "dft", "energy_above_hull_meV_per_atom": 33, "magnetic_order": "antiferromagnetic"}, "notes_on_the_results": {"notes": ["With 2% less and more volume (steps of 0.02 in ln V), and the shape and atoms relaxed, in the same magnetic order, the pressure changes by +3.38 and −3.05 GPa, which is a bulk modulus of 161 GPa. Each 1% of volume changes a by 0.38%, b by 0.26% and c by 0.36%.", "The integral of the spin density's size, which is 1.10 μB per atom, changes by −1.92% when squeezed and by +1.82% when stretched, so d ln m/d ln V is 0.94.", "The remaining notes are on the crystal's structure and ground state.", "In its magnetic order, a distortion shifts atoms by up to 0.03 Å, which is averaged out in the structure that is given."]}, "run_times": {"this_property": ["r²SCAN relaxation in a fixed cell, 8 runs (24 atoms, 240 k-points, spin-polarised): from 28 s (1 step) to 2.0 min (4 steps) on 16 vCPUs, summing to 9.2 min."]}}